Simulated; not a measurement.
{"formula": "K2CdPb", "space_group": "Cmcm", "property": "infrared spectrum", "method": {"name": "r²SCAN, from the harmonic vibrations at Γ and the Born charges", "program": "dft", "known_error": "In our tests of r²SCAN on 200 measured infrared and Raman lines of 41 crystals, half of the frequencies were within 1.6% and nine in ten within 7%, soft ones worst, but no intensity was compared with a measurement."}, "notes": ["By symmetry, the optical modes are 3Ag + 3B1g + B2g + 2B3g, seen in Raman spectra alone; 3B1u + 4B2u + 3B3u, seen in infrared spectra alone; and 2Au, seen in neither.", "The lines are at their harmonic, transverse frequencies. Stability away from Γ wasn't calculated. Intensities are areas, averaged over directions and for a mole of the formula as it's written. A relative one has the largest as 100, and is null where symmetry forbids the line. Brackets give the direction of the field that is absorbed. Only the main shares of the kinetic energy are given.", "The remaining notes are on the crystal's structure and ground state.", "A measured crystal that otherwise matches it is reported with a distortion to a lower symmetry, which the calculated one lacks.", "The crystal's relaxation began in space group Ama2 with 8 atoms in the primitive cell, and ended within 0.03 Å of the higher symmetry of space group Cmcm.", "The ground state's two gaps alone don't show whether spin–orbit coupling has inverted the bands.", "Without spin–orbit coupling, the gap in r²SCAN of a compound of Pb, Bi or Po can be far wider than the real one, as it is in PbTe and Bi₂Te₃."], "caution": "Some of these results are doubtful; see the notes after them.", "structure": {"cell": {"a": 11.027, "b": 8.646, "c": 6.504}, "sites": [["K", "8g", 0.1736, 0.354, 0.25], ["Cd", "4a", 0, 0, 0], ["Pb", "4c", 0, 0.7285, 0.25]], "relaxed_in": "r²SCAN", "starting_structure": "a measured one from the Crystallography Open Database"}, "values": {"infrared_active_lines": 10, "strongest_line_cm-1": null}, "ground_state": {"method": "r²SCAN", "program": "dft", "energy_above_hull_meV_per_atom": 0, "magnetic_order": "none"}, "notes_on_the_results": {"notes": ["In r²SCAN the gap is only 0.12 eV, under the 0.3 eV that we ask of an infrared spectrum. So the spectrum's numbers are only as calculated, and none but the number of lines counts as a value.", "The Born charges, as means over directions and each element's atoms, are 1.05 for K, 0.28 for Cd and −2.38 for Pb. A line's dipole needn't follow from the mean Born charges, since their principal values run from −1.17 to 2.70 for Cd and from −2.93 to −1.39 for Pb.", "Spin–orbit coupling may invert the bands, and these values, which leave it out, could then be far off."]}, "run_times": {"this_property": ["r²SCAN DFPT Γ-point phonons, permittivity and Born charges with their ground state (8 atoms, 144 k-points, 936-point k-mesh for the density and further k-points of its own for the field's response): 1.9 min on 16 vCPUs (AMD EPYC)."]}}